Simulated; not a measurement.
{"formula": "C12H8O10P2W2", "space_group": "P-1", "property": "band gap", "method": {"name": "HSE06, without phonons or spin–orbit coupling, but for the values that name the coupling", "program": "dft", "known_error": ""}, "notes": ["HSE06's band edges were sought on its k-mesh, at points where the ground state's bands lie at or near their edges, and where its own levels pointed to a narrower gap. So a place that symmetry doesn't fix is usually taken from those bands, and is only rough.", "The change that spin–orbit coupling makes to the gap is from HSE06 made self-consistent with it.", "Coordinates of k are in the reciprocal axes of the conventional cell."], "values": {"band_gap_eV": 3.56, "gap_type": "indirect", "valence_top_at": "zone-boundary point k = (0.5, 0.5, 0)", "conduction_bottom_at": "near k = (0.24, 0.04, −0.26)", "least_direct_gap_eV": 3.63, "least_direct_gap_at": "zone-boundary point k = (0.5, 0.5, 0)", "band_gap_with_spin_orbit_eV": 3.52, "least_direct_gap_with_spin_orbit_eV": 3.59}, "structure": {"cell": {"a": 6.532, "b": 7.984, "c": 9.435, "alpha": 83.49, "beta": 75.37, "gamma": 75.43}, "sites": [["W", "2i", 0.1961, 0.2049, 0.2786], ["H", "2i", 0.2709, 0.7547, -0.0065], ["H", "2i", 0.2901, 0.1572, 0.9152], ["H", "2i", 0.2973, 0.7834, 0.1722], ["H", "2i", 0.4701, 0.6066, 0.0721], ["C", "2i", 0.0282, 0.9159, 0.7495], ["C", "2i", 0.0208, 0.2737, 0.4782], ["C", "2i", 0.0336, 0.4315, 0.1956], ["C", "2i", 0.3628, 0.9811, 0.3652], ["C", "2i", 0.385, 0.7422, 0.0629], ["C", "2i", 0.4227, 0.3297, 0.3015], ["P", "2i", 0.4108, 0.1351, 0.0231], ["O", "2i", 0.0593, 0.4391, 0.8479], ["O", "2i", 0.081, 0.683, 0.4077], ["O", "2i", 0.1566, 0.9822, 0.7674], ["O", "2i", 0.4568, 0.8562, 0.4141], ["O", "2i", 0.4523, 0.5979, 0.6863]], "relaxed_in": "r²SCAN+rVV10", "starting_structure": "a measured one from the Crystallography Open Database"}, "ground_state": {"method": "r²SCAN+rVV10", "program": "dft", "energy_above_hull_meV_per_atom": 490, "band_gap_eV": 2.95, "band_gap_with_spin_orbit_eV": 2.91, "magnetic_order": "none"}, "run_times": {"this_property": ["HSE06 single point with band energies (34 atoms, 24 k-points, bands at 6 k-points): 18 s on 32 vCPUs (AMD EPYC).", "HSE06 single point with band energies (34 atoms, 12 k-points, bands at 2 k-points): 15 s on 16 vCPUs (AMD EPYC).", "HSE06+SOC single point with band energies (34 atoms, 12 k-points, bands at 2 k-points): 1.9 min on 32 vCPUs (Intel Xeon).", "Together these used 75 vCPU-minutes."]}}